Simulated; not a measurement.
{"series": "Adatoms on monolayer WSe₂ under 4% biaxial tension", "what_changes": "what is put in", "about": "These values are gathered from the members' own records, and the series may have further members that aren't given here. A pair of members is compared in the methods that have both. The methods disagree on it if two put it in opposite orders, each by more than any stated margin, and it's otherwise too close to tell if one is within that margin. Signs are counted likewise. A percentage is null where the mean size is within the margin. Agreement between methods doesn't show that they're right.", "quantities": [{"quantity": "the neutral defect's formation energy, with every element from its own phase, in eV", "methods_and_checks": ["Plane-wave DFT, of single defects or pairs in free-standing monolayers, in cells of 72 to 252 sites at Γ, with no spin–orbit coupling. Each charge's lowest shape and spin was searched for, and charged cells are corrected to a lone defect. HSE06, r²SCAN+rVV10 and rev-vdW-DF2 are relaxed on their own lattices. The screened hybrid, whose exact exchange follows the sheet's screening, is a single point on HSE06's structure. X_Y is X on a site of Y, v a vacancy, ad an adatom and i an interstitial. The levels missed their lab check, by about 15% of the gap against 12 that were measured on substrates, and ordered those no better than chance. HSE06's type of doping was right in 24 of 26 cases. No formation energy was checked against a measurement."], "members": [{"member": "H_ad", "note": "The defect overlaps its images, so this value depends on the cell's size. In r²SCAN+rVV10 it moves by +0.16 eV from Γ to the zone's boundary. At the charge 0 the same atoms were 0.6 eV lower as another defect, in HSE06, which isn't counted.", "HSE06": 1.76, "r²SCAN+rVV10": 1.65, "rev-vdW-DF2": 1.63}, {"member": "C_ad", "note": "At the charge 0 the same atoms were 3.1 eV lower as another defect, in HSE06, which isn't counted.", "HSE06": 6.31, "r²SCAN+rVV10": 6.13, "rev-vdW-DF2": 5.85}, {"member": "O_ad", "note": "At the charge 0 the same atoms were 1.0 eV lower as another defect, in HSE06, which isn't counted.", "HSE06": 0.56, "r²SCAN+rVV10": 0.34, "rev-vdW-DF2": 0.26}, {"member": "F_ad", "HSE06": -0.47, "r²SCAN+rVV10": -0.72, "rev-vdW-DF2": -0.77}, {"member": "Na_ad", "note": "A carrier spreads over the cell, so this value depends on the cell's size. In r²SCAN+rVV10 it moves by +0.29 eV from Γ to the zone's boundary.", "HSE06": -0.18, "r²SCAN+rVV10": -0.42, "rev-vdW-DF2": -0.23}, {"member": "Al_ad", "note": "A carrier spreads over the cell, so this value depends on the cell's size. In r²SCAN+rVV10 it moves by +0.28 eV from Γ to the zone's boundary.", "HSE06": 2.04, "r²SCAN+rVV10": 2.09, "rev-vdW-DF2": 1.75}, {"member": "Cl_ad", "HSE06": 0.59, "r²SCAN+rVV10": 0.3, "rev-vdW-DF2": 0.26}, {"member": "K_ad", "note": "A carrier spreads over the cell, so this value depends on the cell's size. In r²SCAN+rVV10 it moves by +0.30 eV from Γ to the zone's boundary.", "HSE06": -0.78, "r²SCAN+rVV10": -1.08, "rev-vdW-DF2": -0.84}, {"member": "Ti_ad", "note": "A carrier spreads over the cell, so this value depends on the cell's size. In r²SCAN+rVV10 it moves by +0.26 eV from Γ to the zone's boundary. At the charge 0 the same atoms were 1.7 eV lower as another defect, in HSE06, which isn't counted.", "HSE06": 2.59, "r²SCAN+rVV10": 2.84, "rev-vdW-DF2": 3.29}, {"member": "Ni_ad", "note": "Its reservoir is a metal that HSE06 suits poorly. At the charge 0 the same atoms were 0.4 eV lower as another defect, in HSE06, which isn't counted.", "HSE06": 1.83, "r²SCAN+rVV10": 2.05, "rev-vdW-DF2": 1.88}, {"member": "Cu_ad", "note": "A carrier spreads over the cell, so this value depends on the cell's size. In r²SCAN+rVV10 it moves by +0.22 eV from Γ to the zone's boundary.", "HSE06": 2.12, "r²SCAN+rVV10": 2.44, "rev-vdW-DF2": 2.38}, {"member": "Se_ad", "HSE06": 1.37, "r²SCAN+rVV10": 1.38, "rev-vdW-DF2": 1.38}, {"member": "Pd_ad", "note": "Its reservoir is a metal that HSE06 suits poorly.", "HSE06": 1.33, "r²SCAN+rVV10": 1.88, "rev-vdW-DF2": 1.78}, {"member": "In_ad", "note": "A carrier spreads over the cell, so this value depends on the cell's size. In r²SCAN+rVV10 it moves by +0.28 eV from Γ to the zone's boundary.", "HSE06": 1.16, "r²SCAN+rVV10": 1.12, "rev-vdW-DF2": 1.01}, {"member": "Sb_ad", "note": "At the charge 0, r²SCAN+rVV10 has another shape or spin than HSE06, and rev-vdW-DF2 starts from that.", "HSE06": 2.45, "r²SCAN+rVV10": 2.53, "rev-vdW-DF2": 2.61}, {"member": "Hf_ad", "note": "In HSE06 the neutral adatom has moved one of the sheet's atoms 1.9 Å off its site, so this isn't a plain adatom's value.", "HSE06": 2.35, "r²SCAN+rVV10": 2.37, "rev-vdW-DF2": 2.33}, {"member": "W_ad", "note": "At the charge 0 the adatom has sunk in and pushed the atom under it towards the other face, nearly as a split interstitial, so this isn't a plain adatom's value. At the charge 0 the same atoms were 2.4 eV lower as another defect, in HSE06, which isn't counted.", "HSE06": 5.44, "r²SCAN+rVV10": 5.39, "rev-vdW-DF2": 5.13}, {"member": "Pt_ad", "note": "Its reservoir is a metal that HSE06 suits poorly. At the charge 0 the same atoms were 0.2 eV lower as another defect, in r²SCAN+rVV10, which isn't counted.", "HSE06": 2.57, "r²SCAN+rVV10": 3.06, "rev-vdW-DF2": 2.87}, {"member": "Au_ad", "HSE06": 2.48, "r²SCAN+rVV10": 2.84, "rev-vdW-DF2": 2.48}, {"member": "Bi_ad", "HSE06": 2.24, "r²SCAN+rVV10": 2.25, "rev-vdW-DF2": 2.43}], "agreement": {"margin": 0.1, "all methods": {"on_each_member's_sign": {"agree": 20, "disagree": 0}, "on_each_pair's_order": {"agree": 170, "disagree": 5, "too_close_to_tell": 15}}, "r²SCAN+rVV10 against HSE06": {"on_each_member's_sign": {"agree": 20, "disagree": 0}, "on_each_pair's_order": {"agree": 176, "disagree": 2, "too_close_to_tell": 12}, "mean_difference": 0.034, "mean_absolute_difference_as_percent_of_the_mean_size": 9.9, "mean_absolute_difference_in_changes_between_members_as_percent_of_their_mean_size": 16.3}, "rev-vdW-DF2 against HSE06": {"on_each_member's_sign": {"agree": 20, "disagree": 0}, "on_each_pair's_order": {"agree": 172, "disagree": 2, "too_close_to_tell": 16}, "mean_difference": -0.014, "mean_absolute_difference_as_percent_of_the_mean_size": 11.1, "mean_absolute_difference_in_changes_between_members_as_percent_of_their_mean_size": 18.2}}}, {"quantity": "the (+1/0) level, in eV above the middle of each method's own gap", "methods_and_checks": ["Plane-wave DFT, of single defects or pairs in free-standing monolayers, in cells of 72 to 252 sites at Γ, with no spin–orbit coupling. Each charge's lowest shape and spin was searched for, and charged cells are corrected to a lone defect. HSE06, r²SCAN+rVV10 and rev-vdW-DF2 are relaxed on their own lattices. The screened hybrid, whose exact exchange follows the sheet's screening, is a single point on HSE06's structure. X_Y is X on a site of Y, v a vacancy, ad an adatom and i an interstitial. The levels missed their lab check, by about 15% of the gap against 12 that were measured on substrates, and ordered those no better than chance. HSE06's type of doping was right in 24 of 26 cases. No formation energy was checked against a measurement."], "members": [{"member": "H_ad", "note": "HSE06's gap is 1.49 eV. The defect overlaps its images, so this value depends on the cell's size. In r²SCAN+rVV10 it moves by +0.16 eV from Γ to the zone's boundary. At the charge +1 the same atoms were 0.7 eV lower as another defect, in r²SCAN+rVV10's rough search, which isn't counted. At the charge 0 the same atoms were 0.6 eV lower as another defect, in HSE06, which isn't counted.", "HSE06": 0.16, "screened hybrid": 0.15, "r²SCAN+rVV10": 0.05, "rev-vdW-DF2": 0.06}, {"member": "C_ad", "note": "HSE06's gap is 1.49 eV. At the charge +1 the same atoms were 2.3 eV lower as another defect, in r²SCAN+rVV10, which isn't counted. At the charge 0 the same atoms were 3.1 eV lower as another defect, in HSE06, which isn't counted."}, {"member": "O_ad", "note": "HSE06's gap is 1.49 eV. At the charge 0 the same atoms were 1.0 eV lower as another defect, in HSE06, which isn't counted.", "HSE06": -1.02, "screened hybrid": -0.97}, {"member": "F_ad", "note": "HSE06's gap is 1.49 eV. At the charge +1 the same atoms were 0.2 eV lower as another defect, in r²SCAN+rVV10's rough search, which isn't counted.", "HSE06": -0.29, "screened hybrid": -0.37, "r²SCAN+rVV10": -0.4, "rev-vdW-DF2": -0.45}, {"member": "Na_ad", "note": "HSE06's gap is 1.49 eV. A carrier spreads over the cell, so this is a shallow, band-like level whose depth is mostly set by the cell's size, above all in the screened hybrid. In r²SCAN+rVV10 it moves by +0.29 eV from Γ to the zone's boundary.", "HSE06": 0.33, "screened hybrid": 0.32, "r²SCAN+rVV10": 0.21, "rev-vdW-DF2": 0.21}, {"member": "Al_ad", "note": "HSE06's gap is 1.49 eV. A carrier spreads over the cell, so this is a shallow, band-like level whose depth is mostly set by the cell's size, above all in the screened hybrid. In r²SCAN+rVV10 it moves by +0.27 eV from Γ to the zone's boundary.", "HSE06": 0.28, "screened hybrid": 0.27, "r²SCAN+rVV10": 0.16, "rev-vdW-DF2": 0.18}, {"member": "Cl_ad", "note": "HSE06's gap is 1.49 eV.", "HSE06": -0.59, "screened hybrid": -0.64, "r²SCAN+rVV10": -0.64, "rev-vdW-DF2": -0.67}, {"member": "K_ad", "note": "HSE06's gap is 1.49 eV. A carrier spreads over the cell, so this is a shallow, band-like level whose depth is mostly set by the cell's size, above all in the screened hybrid. In r²SCAN+rVV10 it moves by +0.30 eV from Γ to the zone's boundary.", "HSE06": 0.34, "screened hybrid": 0.33, "r²SCAN+rVV10": 0.22, "rev-vdW-DF2": 0.23}, {"member": "Ti_ad", "note": "HSE06's gap is 1.49 eV. A carrier spreads over the cell, so this is a shallow, band-like level whose depth is mostly set by the cell's size, above all in the screened hybrid. In r²SCAN+rVV10 it moves by +0.24 eV from Γ to the zone's boundary. At the charge 0 the same atoms were 1.7 eV lower as another defect, in HSE06, which isn't counted.", "HSE06": 0.29, "screened hybrid": 0.28, "r²SCAN+rVV10": 0.17, "rev-vdW-DF2": 0.15}, {"member": "Ni_ad", "note": "HSE06's gap is 1.49 eV. At the charge 0 the same atoms were 0.4 eV lower as another defect, in HSE06, which isn't counted.", "HSE06": -0.06, "screened hybrid": -0.56, "r²SCAN+rVV10": -0.69, "rev-vdW-DF2": -0.76}, {"member": "Cu_ad", "note": "HSE06's gap is 1.49 eV. A carrier spreads over the cell, so this is a shallow, band-like level whose depth is mostly set by the cell's size, above all in the screened hybrid. In r²SCAN+rVV10 it moves by +0.22 eV from Γ to the zone's boundary.", "HSE06": 0.3, "screened hybrid": 0.28, "r²SCAN+rVV10": 0.17, "rev-vdW-DF2": 0.18}, {"member": "Se_ad", "note": "No such level was found in or near the gap."}, {"member": "Pd_ad", "note": "HSE06's gap is 1.49 eV.", "HSE06": -0.86, "screened hybrid": -0.84, "r²SCAN+rVV10": -0.77, "rev-vdW-DF2": -0.79}, {"member": "In_ad", "note": "HSE06's gap is 1.49 eV. A carrier spreads over the cell, so this is a shallow, band-like level whose depth is mostly set by the cell's size, above all in the screened hybrid. In r²SCAN+rVV10 it moves by +0.28 eV from Γ to the zone's boundary.", "HSE06": 0.3, "screened hybrid": 0.28, "r²SCAN+rVV10": 0.17, "rev-vdW-DF2": 0.19}, {"member": "Sb_ad", "note": "HSE06's gap is 1.49 eV. At the charge 0, r²SCAN+rVV10 has another shape or spin than HSE06, and rev-vdW-DF2 starts from that.", "HSE06": -0.43, "screened hybrid": -0.4, "r²SCAN+rVV10": -0.37, "rev-vdW-DF2": -0.35}, {"member": "Hf_ad", "note": "HSE06's gap is 1.49 eV. In HSE06 the neutral adatom has moved one of the sheet's atoms 1.9 Å off its site, so this isn't a plain adatom's value.", "HSE06": -0.85, "screened hybrid": -0.82, "r²SCAN+rVV10": -0.84, "rev-vdW-DF2": -0.8}, {"member": "W_ad", "note": "HSE06's gap is 1.49 eV. At the charge 0 the adatom has sunk in and pushed the atom under it towards the other face, nearly as a split interstitial, so this isn't a plain adatom's value. At the charge +1 the same atoms were 1.0 eV lower as another defect, in HSE06, which isn't counted. At the charge 0 the same atoms were 2.4 eV lower as another defect, in HSE06, which isn't counted.", "HSE06": -0.51, "screened hybrid": -0.49, "r²SCAN+rVV10": -0.54, "rev-vdW-DF2": -0.55}, {"member": "Pt_ad", "note": "HSE06's gap is 1.49 eV. At the charge 0 the same atoms were 0.2 eV lower as another defect, in r²SCAN+rVV10, which isn't counted.", "HSE06": -0.85, "screened hybrid": -0.83, "r²SCAN+rVV10": -0.77, "rev-vdW-DF2": -0.78}, {"member": "Au_ad", "note": "HSE06's gap is 1.49 eV. At the charge +1, r²SCAN+rVV10 has another shape or spin than HSE06, and rev-vdW-DF2 starts from that.", "HSE06": -0.42, "screened hybrid": -0.48, "r²SCAN+rVV10": -0.49, "rev-vdW-DF2": -0.52}, {"member": "Bi_ad", "note": "HSE06's gap is 1.49 eV.", "HSE06": -0.41, "screened hybrid": -0.44, "r²SCAN+rVV10": -0.41, "rev-vdW-DF2": -0.35}]}, {"quantity": "the (0/-1) level, in eV above the middle of each method's own gap", "methods_and_checks": ["Plane-wave DFT, of single defects or pairs in free-standing monolayers, in cells of 72 to 252 sites at Γ, with no spin–orbit coupling. Each charge's lowest shape and spin was searched for, and charged cells are corrected to a lone defect. HSE06, r²SCAN+rVV10 and rev-vdW-DF2 are relaxed on their own lattices. The screened hybrid, whose exact exchange follows the sheet's screening, is a single point on HSE06's structure. X_Y is X on a site of Y, v a vacancy, ad an adatom and i an interstitial. The levels missed their lab check, by about 15% of the gap against 12 that were measured on substrates, and ordered those no better than chance. HSE06's type of doping was right in 24 of 26 cases. No formation energy was checked against a measurement."], "members": [{"member": "H_ad", "note": "HSE06's gap is 1.49 eV. The defect overlaps its images, so this value depends on the cell's size. In r²SCAN+rVV10 it moves by +0.21 eV from Γ to the zone's boundary. At the charge 0 the same atoms were 0.6 eV lower as another defect, in HSE06, which isn't counted. At the charge -1 the same atoms were 0.5 eV lower as another defect, in r²SCAN+rVV10's rough search, which isn't counted.", "HSE06": 0.83, "screened hybrid": 0.83, "r²SCAN+rVV10": 0.72, "rev-vdW-DF2": 0.72}, {"member": "C_ad", "note": "No such level was found in or near the gap."}, {"member": "O_ad", "note": "HSE06's gap is 1.49 eV. The defect overlaps its images, so this value depends on the cell's size. In r²SCAN+rVV10 it moves by +0.18 eV from Γ to the zone's boundary. At the charge -1 the carrier is lower when spread over the cell in HSE06, where a higher state that holds it is counted. At the charge 0 the same atoms were 1.0 eV lower as another defect, in HSE06, which isn't counted. At the charge -1 the same atoms were 1.2 eV lower as another defect, in r²SCAN+rVV10's rough search, which isn't counted.", "HSE06": 0.99, "screened hybrid": 0.97, "r²SCAN+rVV10": 0.8}, {"member": "F_ad", "note": "HSE06's gap is 1.49 eV.", "HSE06": 0.09, "screened hybrid": 0.07, "r²SCAN+rVV10": 0.03, "rev-vdW-DF2": -0.05}, {"member": "Na_ad", "note": "No such level was found in or near the gap."}, {"member": "Al_ad", "note": "No such level was found in or near the gap."}, {"member": "Cl_ad", "note": "HSE06's gap is 1.49 eV.", "HSE06": 0.15, "screened hybrid": 0.13, "r²SCAN+rVV10": 0.09, "rev-vdW-DF2": 0.03}, {"member": "K_ad", "note": "No such level was found in or near the gap."}, {"member": "Ti_ad", "note": "HSE06's gap is 1.49 eV. A carrier spreads over the cell at one of the two charges, so this value depends on the cell's size. In r²SCAN+rVV10 it moves by -0.14 eV from Γ to the zone's boundary. At the charge -1 the carrier is lower when spread over the cell in HSE06, where a higher state that holds it is counted. At the charge 0 the same atoms were 1.7 eV lower as another defect, in HSE06, which isn't counted.", "HSE06": 1.12, "screened hybrid": 0.98, "r²SCAN+rVV10": 0.78, "rev-vdW-DF2": 0.35}, {"member": "Ni_ad", "note": "No such level was found in or near the gap."}, {"member": "Cu_ad", "note": "No such level was found in or near the gap."}, {"member": "Se_ad", "note": "No such level was found in or near the gap."}, {"member": "Pd_ad", "note": "No such level was found in or near the gap."}, {"member": "In_ad", "note": "No such level was found in or near the gap."}, {"member": "Sb_ad", "note": "No such level was found in or near the gap."}, {"member": "Hf_ad", "note": "No such level was found in or near the gap."}, {"member": "W_ad", "note": "No such level was found in or near the gap."}, {"member": "Pt_ad", "note": "No such level was found in or near the gap."}, {"member": "Au_ad", "note": "HSE06's gap is 1.49 eV.", "HSE06": 0.99, "screened hybrid": 0.91, "r²SCAN+rVV10": 0.79, "rev-vdW-DF2": 0.61}, {"member": "Bi_ad", "note": "No such level was found in or near the gap."}], "agreement": {"margin": 0.1, "all methods": {"on_each_member's_sign": {"agree": 4, "disagree": 0, "too_close_to_tell": 2}, "on_each_pair's_order": {"agree": 8, "disagree": 3, "too_close_to_tell": 4}}, "screened hybrid against HSE06": {"on_each_member's_sign": {"agree": 5, "disagree": 0, "too_close_to_tell": 1}, "on_each_pair's_order": {"agree": 10, "disagree": 0, "too_close_to_tell": 5}, "mean_difference": -0.0467, "mean_absolute_difference_as_percent_of_the_mean_size": 6.7, "mean_absolute_difference_in_changes_between_members_as_percent_of_their_mean_size": 11.2}, "r²SCAN+rVV10 against HSE06": {"on_each_member's_sign": {"agree": 4, "disagree": 0, "too_close_to_tell": 2}, "on_each_pair's_order": {"agree": 8, "disagree": 0, "too_close_to_tell": 7}, "mean_difference": -0.16, "mean_absolute_difference_as_percent_of_the_mean_size": 23.0, "mean_absolute_difference_in_changes_between_members_as_percent_of_their_mean_size": 24.3}, "rev-vdW-DF2 against HSE06": {"on_each_member's_sign": {"agree": 3, "disagree": 0, "too_close_to_tell": 2}, "on_each_pair's_order": {"agree": 6, "disagree": 3, "too_close_to_tell": 1}, "mean_difference": -0.304, "mean_absolute_difference_as_percent_of_the_mean_size": 47.8, "mean_absolute_difference_in_changes_between_members_as_percent_of_their_mean_size": 54.5}}}]}